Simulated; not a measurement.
{"formula": "KMgF3", "space_group": "Pm-3m", "property": "the electronic and static permittivities, Born charges and optical vibrations at Γ", "method": {"name": "the dielectric response, starting from the crystal as relaxed in BLYP", "program": "our DFT code", "run_in": "BLYP", "as_run": ["Our DFT code calculated the response to a field and the vibrations at Γ by perturbation theory in BLYP, for the relaxed crystal."], "by_quantity": ["birefringence: BLYP, of the electrons alone, at long wavelengths; in size", "refractive index: BLYP, of the electrons alone, at long wavelengths"], "in_general": "Perturbation theory gives the electronic permittivity and, except in most magnets, the Born charges. Where it can't take the ground state's functional, another stands in. Harmonic vibrations give the ions' part. Against measurements, r²SCAN's electronic permittivity was typically 5% off (HSE06's 2%), at worst 31% high or 66% low, and the top frequency 3%. Across 120 crystals, r²SCAN's static permittivity was typically 4% off below 20, and 21% above. Our DFT code gives the electrons' response and force constants. A repeat uses VASP. Our own scripts take slopes where runs give only forces or Berry phases, impose symmetry and sum rules, find the modes, and apply Gonze and Lee's formulas."}, "notes": ["Our DFT code calculated the response to a field and the vibrations at Γ by perturbation theory in BLYP, for the relaxed crystal."], "structure": {"cell": {"a": 4.075}, "sites": [["K", "1a", 0, 0, 0], ["Mg", "1b", 0.5, 0.5, 0.5], ["F", "3c", 0, 0.5, 0.5]], "relaxed_in": "BLYP", "starting_structure": "a measured one from the Crystallography Open Database"}, "values": {"electronic_permittivity": 2.04, "static_permittivity": 7.4, "refractive_index": 1.43, "birefringence": 0, "lowest_optical_vibration_at_Γ_in_cm⁻¹": 137, "highest_vibration_at_Γ_without_the_longitudinal_shift_in_cm⁻¹": 406, "highest_vibration_at_Γ_with_the_longitudinal_shift_in_cm⁻¹": 508}, "notes_on_the_results": {"notes": ["Electronic permittivity ε∞, with the ions held: 2.04. Well below the gap and above the vibrations, the mean gives a refractive index of 1.430.", "Born charges in e, as means over directions: K +1.18, Mg +2.03, F −1.07 (principal values −1.30, −0.96 and −0.96).", "Static permittivity, with the ions free and the cell held: 7.43. Of the 5.38 that the ions add to the mean, 3.25 comes from the vibration at 137 cm⁻¹ (kinetic energy 66% K and 29% F), 1.50 from that at 281 cm⁻¹ (51% Mg and 48% F) and 0.64 from that at 406 cm⁻¹ (76% F and 24% Mg). The polar vibrations' mean frequency, weighted by what each adds and taken over inverse squares, is 165 cm⁻¹.", "Optical vibrations at Γ, without the longitudinal shift, in cm⁻¹: 137* (×3), 179 (×3), 281* (×3), 406* (×3). Those marked * are infrared-active. The lowest one's kinetic energy is 66% K and 29% F, and the highest one's 76% F and 24% Mg. With the field that a long polar wave brings, the highest frequency in any direction is 508 cm⁻¹, and that vibration's kinetic energy is 50% F and 48% Mg."]}, "run_times": {"this_calculation": ["Our DFT code, BLYP DFPT Γ-point phonons, permittivity and Born charges with their ground state (5 atoms, 128 k-points): 8 s on 4 vCPUs (AMD EPYC)."]}}